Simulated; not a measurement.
{"material": "amorphous Zr₈₀B₂₀", "nominal_atomic_percent": {"B": 20.0, "Zr": 80.0}, "how_its_cells_were_made": "The learned potential PET-MAD-S 1.6 cooled 6 melts of about 100 atoms (starting temperature 3700 to 4300 K) at 100 to 320 K/ps, with its pressure corrected to DFT's, to 45% of their starting temperature, and then to 300 K in a few ps. VASP, in r²SCAN at one k-point, without spin, then relaxed each glass's atoms and volume at 0 K. So fast a quench leaves more disorder than a real glass has, and the composition may really crystallise or unmix.", "cell": "Number 1 of 6. One cell's values scatter about the glass's.", "atoms_in_the_cell": {"B": 20, "Zr": 80}, "structure": {"method": "A learned potential's quench, relaxed in r²SCAN by VASP.", "cubic_cell_side_angstrom": 12.554, "positions_angstrom": {"B": [[6.6, 9.07, 10.14], [10.05, 1.55, 8.83], [12.41, 7.13, 12.44], [7.09, 3.26, 7.41], [1.35, 4.09, 0.62], [7.76, 12.55, 6.54], [4.29, 2.73, 11.39], [8.82, 11.14, 3.22], [9.16, 3.22, 2.76], [9.06, 2.07, 4.0], [5.73, 7.63, 10.36], [6.33, 5.44, 0.98], [6.91, 0.4, 1.06], [3.1, 6.36, 6.15], [12.55, 2.95, 0.74], [6.02, 4.98, 2.64], [8.13, 8.17, 2.13], [2.58, 9.0, 12.23], [0.69, 3.76, 9.73], [2.39, 7.48, 4.92]], "Zr": [[6.85, 10.47, 2.19], [12.2, 4.93, 11.6], [9.48, 8.95, 3.93], [5.68, 1.38, 6.6], [4.54, 2.58, 3.71], [8.46, 5.6, 2.38], [9.59, 11.72, 7.95], [1.97, 2.02, 12.06], [1.8, 2.81, 2.64], [11.93, 0.61, 7.37], [1.89, 11.48, 11.43], [7.98, 6.84, 9.56], [1.03, 5.42, 5.1], [9.13, 0.58, 1.88], [7.35, 1.07, 9.0], [3.28, 3.75, 6.42], [6.1, 8.29, 7.85], [6.56, 11.04, 8.4], [1.97, 10.12, 5.16], [1.88, 1.93, 8.67], [7.2, 10.51, 5.38], [10.05, 3.06, 0.45], [8.62, 5.21, 6.98], [6.99, 2.98, 1.61], [9.05, 2.1, 6.6], [6.91, 0.66, 3.85], [11.62, 10.77, 2.95], [0.35, 9.42, 0.61], [1.28, 7.82, 10.54], [1.91, 8.25, 7.3], [10.37, 4.3, 4.71], [9.36, 0.49, 11.24], [7.29, 8.08, 12.36], [12.06, 0.33, 0.61], [4.14, 9.56, 10.2], [4.21, 7.22, 12.27], [12.05, 4.89, 2.23], [7.39, 6.99, 4.86], [11.65, 11.24, 10.5], [4.3, 10.43, 0.56], [10.9, 6.05, 8.93], [4.35, 0.42, 10.06], [3.88, 5.72, 3.86], [2.85, 0.68, 5.95], [8.79, 3.53, 9.6], [1.33, 5.49, 8.22], [5.92, 5.18, 11.18], [4.59, 8.37, 5.31], [11.66, 9.0, 8.61], [11.59, 10.07, 5.96], [5.12, 3.35, 8.99], [0.29, 7.86, 3.53], [1.74, 6.47, 1.1], [6.71, 11.39, 11.61], [9.84, 12.4, 4.92], [8.79, 10.04, 10.18], [2.08, 11.98, 2.01], [5.81, 7.5, 2.44], [6.64, 2.03, 11.55], [8.87, 5.41, 11.97], [11.89, 1.9, 10.44], [3.98, 6.62, 8.96], [1.35, 11.19, 8.23], [9.54, 10.21, 0.8], [2.97, 8.82, 2.64], [4.03, 10.78, 7.32], [9.03, 8.63, 7.18], [7.22, 3.75, 4.63], [2.7, 4.64, 10.88], [4.11, 4.17, 1.0], [10.56, 8.01, 11.22], [11.42, 2.02, 3.05], [11.59, 3.59, 7.83], [4.39, 11.44, 3.87], [5.56, 5.44, 6.7], [0.61, 2.58, 5.56], [4.6, 0.92, 1.0], [10.52, 7.38, 1.37], [0.47, 12.52, 4.51], [11.13, 7.02, 5.92]]}}, "density": {"method": "The volume that VASP's r²SCAN gave after the learned potential's quench.", "known_error": "Against 31 measured amorphous metals it was 3% high on average, and its root-mean-square error in a change was 9%.", "g_per_cm3": 6.31}, "resistivity": {"method": "Calculated by the Kubo–Greenwood formula, in r²SCAN without spin, by our plane-wave PAW DFT code, at 500 eV on a shifted 3×3×3 mesh. The formula's delta function is broadened to a half-width of 0.1 eV at 1/e of its height. The conductivity is averaged over the axes. The structure is VASP's relaxed one, with no thermal motion, so the temperature enters only by the Fermi function. Spin–orbit coupling, localisation beyond the cell, and a real sample's impurities, voids and surfaces are left out.", "known_error": "It narrowly missed our bar on 93 measured amorphous metals with under 40% of Mn, Fe and Co. It was about 10% low on average, and the root-mean-square error of the logarithm was 26% (32% among films), against 53% for one constant. By a split made afterwards, the 71 that are based on transition metals give 21% against 28%, with 83% of clearly different pairs in the right order, where our bar is 85%. All ten that measure over 300 µΩ cm came out at 0.4 to 0.7 of that. Only one of the 93 held nitrogen, and none was a boride or phosphide of an early transition metal.", "at_300_k_microohm_cm": 165.0, "at_other_broadenings_microohm_cm": {"0.05 eV": 175.0, "0.2 eV": 160.0, "0.4 eV": 158.0}, "notes_on_the_results": {"cautions": ["Among the checked alloys that were calculated at 100 to 200 µΩ cm, one constant did as well as this method (22%), so a small difference from another such alloy may not be real."]}}, "density_of_states": {"method": "Our sums over the same levels, in r²SCAN without spin, by our plane-wave PAW DFT code, each broadened by exp(−x²/s²) with s = 0.15 eV, and counting both spins.", "known_error": "It wasn't checked against measurements. A measured Sommerfeld coefficient is larger than the bare one, by the electrons' coupling to vibrations and spins.", "at_the_fermi_level_per_ev_and_atom": 0.9}, "run_times": ["r²SCAN ground state and Kubo–Greenwood sums in our DFT code (100 atoms): 283 s on 16 vCPUs (AMD EPYC)."]}